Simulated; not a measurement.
{"case": "P in place of Si at the interface of TiSi(001) on Si(111)", "method": "The results below are calculated by density functional theory, and not measured. Each follows the name of its functional. The learned potential PET-MAD relaxed 236 starting structures. From its lowest and displacements of the best, r²SCAN in our DFT code (PAW, 500 eV, Gaussian smearing of 0.1 eV) relaxed 13 to 0.02 eV/Å on a shifted 3×3 k-mesh, and gave the listed sites' values on 6×6. The slab has a dipole correction. Its two ends are held, at the distance that PET-MAD's relaxation or else the clean cell gave, unless r²SCAN's stress across it was over 0.3 GPa and so reset that. HSE06, also in our DFT code, ran on the whole cell at r²SCAN's structures. Its value is its difference from r²SCAN on 4×4, added to r²SCAN's. Taking that on 3×3 instead moves the energies and shifts that are given by up to 0.01 eV. For 3 of HSE06's sites our DFT code warned that a state with a gap or unpaired electrons might lie lower, which wasn't pursued. Band edges are the bulk crystal's in the same functional, placed in the cell by the potential at its atoms. For the lower density, only each region's lowest site, and any undistorted rival of a distorted one, were relaxed again by r²SCAN in a wider cell, with spin where they had it and values on 3×3. The meshes leave a change of under about 0.03 eV between the densities unresolved. A site has spin only where a moment is given. Nothing has spin–orbit coupling.", "check_against_measurements": "This method failed its check against measurements: r²SCAN missed 14 segregation and partition energies at silicides and germanides by 0.46 eV (root mean square), against 0.28 eV for guessing zero, though nearly all of those rest on one study each and about half weren't at equilibrium. Its shifts at the lowest site missed 22 measured changes in the effective barrier, mostly at unknown densities of dopant, by 0.26 eV, against 0.29 eV for guessing no change, and had the right sign for only 11 of the 15 that were 0.1 eV or more. No measurement tested the segregation energy from the semiconductor's interior, which site is lowest, the barriers themselves, or any value in HSE06 or at the lower density.", "numerical_checks": "In 24 cases at contacts, r²SCAN single points in VASP came within 0.08 eV of our DFT code's for one segregation energy each and any shift, and a finer k-mesh moved those by up to 0.04 eV. A longer search found no lower site for that energy but for a form of Se in Si that only a dense sheet can take. A slab thinner by a fifth moved four dopants' energies at one contact by up to 0.07 eV from the semiconductor's interior and 0.13 eV from the metal's.", "limits": "This is one ordered interface at 0 K, with one dopant atom in each cell. It has no steps, dislocations, vacancies, clusters or second phases, which can dominate a real sample, and nothing tests whether so much of the dopant would dissolve.", "interface": "Calculated figures here are r²SCAN's, unless another method is named. TiSi (FeB type, space group Pnma, with a = 6.51, b = 3.63 and c = 4.99 Å before straining) is laid with its (001) face on Si(111), and its [0 1 0] direction along the semiconductor's [1 0 −1]. The semiconductor has r²SCAN's own lattice, and the contact is strained to fit it, by +6.0% along that direction and +2.5% across it. That leaves it under a mean tension of 7.7 GPa, which a relaxed film lacks. That stress lowers a dopant's energy inside the contact by about 0.24 eV for each 5 Å³ that it adds, and does the opposite for one that shrinks the crystal. This orientation was picked because it fits a small cell, and needn't be the one in which a real film grows. The Si ends in a plane of 4 Si. The next plane has 2 Ti and 2 Si, and the one over it 2 Ti and 2 Si. The bonds from the semiconductor to the contact, up to 1.2 times the sum of the covalent radii, are 10 Si–Ti of 2.65 to 2.97 Å and 2 Si–Si of 2.34 Å. The slab has 29 Å of the semiconductor under 16 Å of the contact. The contact's far face is held on the strained crystal's sites, and is bare. Hydrogen closes every bond of the semiconductor's far face. The learned potential PET-MAD searched over where each crystal ends and how the two lie, with single atoms of Ti and Si added or removed, and r²SCAN relaxed 4 of its lowest structures. The lowest of those was taken. Short anneals with that potential then found no lower arrangement of the same atoms. The search may have missed a lower structure, and kept only abrupt ones, so any mixing or further reaction of the two crystals is left out. The structure wasn't compared with a measured one.", "definitions": "The segregation energy is that of the cell with P on the lowest site found at the interface, less that with it on the lowest found in one side's interior, both in place of Si. It is negative where the dopant prefers the interface, which reaches from about 4.4 Å under the boundary to 3.8 Å over it. The boundary is the height at which Si, below, meets TiSi. The energies in sites count from that lowest site at the interface. Every cell is neutral and has one dopant, so in an interior too the dopants form a sheet. Its carriers can pass to the other side, 1 to 2 nm away, so that reference isn't a bulk crystal's at a set Fermi level. The shift is the doped cell's barrier for electrons less the clean cell's, from the electrostatic potential at the deep atoms of each side, so that it includes any band bending in the first 1 to 2 nm. The barrier for holes changes by as much the other way. A barrier lies between the Fermi level and a band edge of bulk Si, and is negative where the Fermi level is in that band. P was also tried in place of Ti or as an interstitial, with DFT only where the potential put that near the lowest. Sites that replace different atoms are compared at the chemical potentials that the crystals Si and TiSi set.", "warnings": ["In r²SCAN the fit leaves TiSi under a mean tension of 7.7 GPa, which can move a misfitting dopant's energy there by tenths of an eV from a relaxed film's.", "Some of these results are doubtful; see the notes after them."], "dopant_density_in_1e14_per_cm2": 1.95, "segregation_energy_eV": {"from the interior of Si": {"r2SCAN": -1.38, "HSE06": -1.37}, "from the interior of TiSi": {"r2SCAN": -0.61, "HSE06": -0.53}}, "electron_barrier_shift_eV": {"r2SCAN": -0.09, "HSE06": -0.11}, "lowest_site_at_the_interface": {"relaxed_in": "r2SCAN", "place": "the first atomic layer of TiSi", "sort": "in place of Si", "height_over_the_boundary_A": 1.1, "neighbours": "1 Si at 2.31 Å and 5 Ti at 2.44 to 2.59 Å", "replaces_atom": 90}, "partition_energy_eV": {"inside TiSi less inside Si": {"r2SCAN": -0.77, "HSE06": -0.84}}, "barriers_eV": {"r2SCAN": {"clean": {"for electrons": 0.24, "for holes": 0.53}, "doped": {"for electrons": 0.15, "for holes": 0.62}}, "HSE06": {"clean": {"for electrons": 0.35, "for holes": 0.8}, "doped": {"for electrons": 0.24, "for holes": 0.91}}}, "at_a_lower_density_in_r2SCAN": {"dopant_density_in_1e14_per_cm2": 0.49, "segregation_energy_eV": {"from the interior of Si": -1.34, "from the interior of TiSi": -0.58}, "electron_barrier_shift_eV": -0.03, "neighbours_at_the_interface": "1 Si at 2.32 Å and 5 Ti at 2.44 to 2.61 Å"}, "sites": [{"relaxed_in": "r2SCAN", "place": "the interior of Si", "sort": "in place of Si", "height_over_the_boundary_A": -14.3, "neighbours": "4 Si at 2.33 to 2.37 Å", "replaces_atom": 36, "counts_as_the_interface": false, "energy_eV": {"r2SCAN": 1.38, "HSE06": 1.37}, "raises_the_upper_ends_levels_against_the_lowers_by_eV": {"r2SCAN": 0.31}}, {"relaxed_in": "r2SCAN", "place": "the sixth atomic layer of Si", "sort": "in place of Si", "height_over_the_boundary_A": -8.1, "neighbours": "4 Si at 2.33 to 2.38 Å", "replaces_atom": 49, "counts_as_the_interface": false, "energy_eV": {"r2SCAN": 1.35}, "raises_the_upper_ends_levels_against_the_lowers_by_eV": {"r2SCAN": 0.26}}, {"relaxed_in": "r2SCAN", "place": "the third atomic layer of Si", "sort": "in place of Si", "height_over_the_boundary_A": -4.1, "neighbours": "4 Si at 2.35 to 2.37 Å", "replaces_atom": 74, "counts_as_the_interface": true, "energy_eV": {"r2SCAN": 1.15, "HSE06": 1.11}, "electron_barrier_shift_eV": {"r2SCAN": -0.24, "HSE06": -0.34}}, {"relaxed_in": "r2SCAN", "place": "the first atomic layer of Si", "sort": "in place of Si", "height_over_the_boundary_A": -0.8, "neighbours": "3 Si at 2.35 to 2.39 Å and 2 Ti at 2.75 to 3.05 Å", "replaces_atom": 76, "counts_as_the_interface": true, "energy_eV": {"r2SCAN": 0.9}, "electron_barrier_shift_eV": {"r2SCAN": -0.22}}, {"relaxed_in": "r2SCAN", "place": "the first atomic layer of TiSi", "sort": "in place of Si", "height_over_the_boundary_A": 1.1, "neighbours": "1 Si at 2.31 Å and 5 Ti at 2.44 to 2.59 Å", "replaces_atom": 90, "counts_as_the_interface": true, "energy_eV": {"r2SCAN": 0.0, "HSE06": 0.0}, "electron_barrier_shift_eV": {"r2SCAN": -0.09, "HSE06": -0.11}}, {"relaxed_in": "r2SCAN", "place": "the second atomic layer of TiSi", "sort": "in place of Si", "height_over_the_boundary_A": 1.9, "neighbours": "2 Si at 2.44 to 2.47 Å and 6 Ti at 2.58 to 2.63 Å", "replaces_atom": 91, "counts_as_the_interface": true, "energy_eV": {"r2SCAN": 0.6}, "electron_barrier_shift_eV": {"r2SCAN": -0.01}}, {"relaxed_in": "r2SCAN", "place": "the third atomic layer of TiSi", "sort": "in place of Si", "height_over_the_boundary_A": 3.3, "neighbours": "2 Si at 2.51 to 2.55 Å and 7 Ti at 2.54 to 2.68 Å", "replaces_atom": 89, "counts_as_the_interface": true, "energy_eV": {"r2SCAN": 0.58}, "electron_barrier_shift_eV": {"r2SCAN": -0.03}}, {"relaxed_in": "r2SCAN", "place": "the interior of TiSi", "sort": "in place of Si", "height_over_the_boundary_A": 9.2, "neighbours": "2 Si at 2.50 to 2.52 Å and 7 Ti at 2.52 to 2.69 Å", "replaces_atom": 110, "counts_as_the_interface": false, "energy_eV": {"r2SCAN": 0.61, "HSE06": 0.53}}], "change_in_an_electrons_potential_energy": {"about": "In r²SCAN, with the dopant on that lowest site: the median over the other atoms in slices of 4 Å, against the deep atoms of Si.", "height_over_the_boundary_A": [-30, -27, -22, -18, -14, -10, -5, -1, 2, 6, 10, 14, 17], "eV": [0.0, 0.0, 0.0, 0.0, 0.0, 0.0, 0.0, 0.02, 0.04, 0.07, 0.09, 0.09, 0.09]}, "structures": {"about": "Cartesian positions in Å, both relaxed in r²SCAN. The doped one has the lowest site at the interface, and began from PET-MAD's relaxed structure. Atoms count from 1.", "cell": [[7.6993, 0.0, 0.0], [-3.8496, 6.6678, 0.0], [0.0, 0.0, 61.125]], "boundary_z": 38.04, "held_atoms": [1, 2, 8, 9, 15, 16, 22, 23, 29, 30, 31, 32, 119, 120, 121, 122, 137, 138, 139, 140], "clean": ["Si -1.911 3.332 7.995", "Si 0.014 4.444 8.755", "Si 0.013 4.444 11.110", "Si 1.937 5.555 11.896", "Si 1.936 5.555 14.253", "Si -3.839 6.666 15.039", "Si -3.840 6.666 17.397", "Si -3.835 6.666 7.995", "Si 1.939 1.110 8.755", "Si 1.938 1.110 11.110", "Si 3.862 2.221 11.897", "Si 3.861 2.221 14.253", "Si -1.914 3.333 15.040", "Si -1.915 3.333 17.397", "Si 1.939 3.333 7.995", "Si 3.864 4.444 8.755", "Si 3.862 4.443 11.110", "Si -1.913 5.555 11.896", "Si -1.914 5.555 14.253", "Si 0.011 6.666 15.040", "Si 0.010 6.666 17.397", "Si 0.014 6.666 7.995", "Si 5.788 1.110 8.754", "Si 5.787 1.110 11.109", "Si 0.012 2.221 11.896", "Si 0.011 2.221 14.253", "Si 1.935 3.333 15.039", "Si 1.934 3.333 17.397", "H -1.911 3.333 6.500", "H -3.835 6.666 6.500", "H 1.939 3.333 6.500", "H 0.014 6.666 6.500", "Si 1.934 1.110 18.183", "Si 1.933 1.110 20.540", "Si 3.857 2.221 21.327", "Si 3.856 2.220 23.685", "Si -1.919 3.334 24.468", "Si -1.919 3.334 26.824", "Si 0.005 4.440 27.617", "Si 0.004 4.436 29.976", "Si 1.928 5.563 30.738", "Si 0.009 4.444 18.184", "Si 0.008 4.444 20.542", "Si 1.932 5.556 21.327", "Si 1.931 5.556 23.684", "Si -3.844 6.666 24.474", "Si -3.844 6.665 26.832", "Si 1.929 1.114 27.612", "Si 1.929 1.118 29.968", "Si 3.854 2.213 30.777", "Si 5.783 1.110 18.183", "Si 5.782 1.110 20.540", "Si 0.007 2.221 21.327", "Si 0.006 2.220 23.685", "Si 1.931 3.334 24.468", "Si 1.930 3.334 26.824", "Si 3.854 4.440 27.617", "Si 3.854 4.436 29.976", "Si -1.921 5.563 30.738", "Si 3.859 4.444 18.184", "Si 3.858 4.444 20.541", "Si -1.917 5.556 21.327", "Si -1.918 5.556 23.684", "Si 0.006 6.666 24.474", "Si 0.005 6.665 26.832", "Si 5.779 1.114 27.612", "Si 5.779 1.118 29.968", "Si 0.004 2.213 30.777", "Si 1.928 5.552 33.089", "Si 3.853 6.650 33.889", "Si 3.854 6.508 36.248", "Si 1.929 1.112 36.905", "Si 3.853 2.230 33.144", "Si -1.921 3.356 33.908", "Si -1.919 3.413 36.254", "Si 0.005 4.318 37.330", "Si -1.921 5.552 33.089", "Si 0.003 6.650 33.889", "Si 0.005 6.508 36.248", "Si 5.778 1.112 36.905", "Si 0.004 2.230 33.144", "Si 1.928 3.356 33.908", "Si 1.931 3.412 36.254", "Si 3.854 4.318 37.329", "Ti 3.850 0.191 38.874", "Ti 1.938 0.978 41.368", "Ti 1.942 4.368 42.406", "Ti 3.853 3.527 39.925", "Si 0.012 5.848 41.343", "Si 1.928 2.022 39.066", "Si 1.931 5.351 39.881", "Si 3.861 2.545 42.335", "Ti 3.857 0.167 43.737", "Si 1.935 2.013 43.801", "Ti 0.000 0.191 38.874", "Ti 5.788 0.978 41.368", "Ti -1.908 4.368 42.406", "Ti 0.004 3.527 39.925", "Si 3.862 5.848 41.343", "Si 5.778 2.022 39.066", "Si -1.918 5.351 39.881", "Si 0.011 2.545 42.335", "Ti 0.007 0.167 43.737", "Si 5.784 2.013 43.801", "Ti 1.942 1.039 46.177", "Ti 1.941 4.378 47.307", "Ti 3.857 3.505 44.856", "Si 0.013 5.871 46.235", "Si 1.935 5.334 44.803", "Si 3.862 2.540 47.241", "Ti 3.855 0.166 48.613", "Ti 1.939 1.039 51.080", "Ti 1.932 4.351 52.161", "Ti 3.854 3.508 49.744", "Si 0.008 5.880 51.119", "Si 1.933 2.002 48.684", "Si 1.932 5.345 49.681", "Si 3.856 2.541 52.131", "Ti 3.848 0.161 53.492", "Ti 3.848 3.495 54.625", "Si 1.923 2.001 53.554", "Si 1.923 5.335 54.562", "Ti 5.791 1.040 46.176", "Ti -1.909 4.378 47.307", "Ti 0.008 3.505 44.856", "Si 3.863 5.871 46.235", "Si -1.915 5.334 44.803", "Si 0.012 2.540 47.241", "Ti 0.005 0.166 48.613", "Ti 5.789 1.039 51.080", "Ti -1.917 4.351 52.161", "Ti 0.005 3.508 49.744", "Si 3.858 5.880 51.119", "Si 5.782 2.002 48.684", "Si -1.917 5.345 49.681", "Si 0.007 2.541 52.131", "Ti -0.002 0.161 53.492", "Ti -0.002 3.495 54.625", "Si 5.773 2.001 53.554", "Si -1.926 5.335 54.562"], "doped": ["Si -1.911 3.332 8.022", "Si 0.014 4.444 8.781", "Si 0.013 4.451 11.136", "Si 1.937 5.564 11.922", "Si 1.935 5.569 14.279", "Si -3.840 6.681 15.065", "Si -3.841 6.687 17.422", "Si -3.835 6.666 8.022", "Si 1.939 1.110 8.781", "Si 1.937 1.117 11.135", "Si 3.862 2.229 11.922", "Si 3.860 2.235 14.279", "Si -1.915 3.348 15.064", "Si -1.916 3.353 17.421", "Si 1.939 3.333 8.022", "Si 3.864 4.444 8.782", "Si 3.862 4.451 11.136", "Si -1.913 5.564 11.922", "Si -1.914 5.569 14.279", "Si 0.010 6.681 15.065", "Si 0.009 6.687 17.422", "Si 0.014 6.666 8.022", "Si 5.788 1.110 8.781", "Si 5.787 1.117 11.136", "Si 0.012 2.230 11.922", "Si 0.011 2.235 14.279", "Si 1.935 3.348 15.065", "Si 1.933 3.353 17.422", "H -1.911 3.333 6.527", "H -3.835 6.666 6.527", "H 1.939 3.333 6.527", "H 0.014 6.666 6.527", "Si 1.933 1.132 18.208", "Si 1.932 1.137 20.565", "Si 3.856 2.249 21.351", "Si 3.855 2.254 23.709", "Si -1.920 3.368 24.493", "Si -1.921 3.373 26.850", "Si 0.004 4.481 27.640", "Si 0.004 4.482 29.999", "Si 1.926 5.610 30.770", "Si 0.008 4.465 18.208", "Si 0.007 4.471 20.565", "Si 1.931 5.584 21.350", "Si 1.930 5.589 23.706", "Si -3.845 6.699 24.495", "Si -3.847 6.704 26.853", "Si 1.928 1.153 27.632", "Si 1.927 1.160 29.986", "Si 3.850 2.257 30.794", "Si 5.782 1.132 18.207", "Si 5.781 1.137 20.564", "Si 0.006 2.249 21.351", "Si 0.005 2.254 23.709", "Si 1.929 3.368 24.491", "Si 1.928 3.373 26.846", "Si 3.851 4.481 27.640", "Si 3.849 4.481 29.999", "Si -1.923 5.607 30.758", "Si 3.858 4.465 18.208", "Si 3.856 4.471 20.565", "Si -1.919 5.584 21.351", "Si -1.920 5.589 23.708", "Si 0.005 6.699 24.496", "Si 0.004 6.704 26.854", "Si 5.777 1.153 27.635", "Si 5.777 1.161 29.991", "Si 0.003 2.258 30.794", "Si 1.925 5.609 33.125", "Si 3.858 6.707 33.916", "Si 3.858 6.565 36.276", "Si 1.928 1.187 36.961", "Si 3.848 2.281 33.158", "Si -1.925 3.402 33.918", "Si -1.923 3.443 36.259", "Si -0.014 4.372 37.327", "Si -1.925 5.602 33.108", "Si -0.009 6.707 33.916", "Si -0.001 6.564 36.275", "Si 5.776 1.150 36.926", "Si 0.003 2.281 33.159", "Si 1.925 3.406 33.929", "Si 1.927 3.472 36.270", "Si 3.867 4.373 37.327", "Ti 3.795 0.211 38.898", "Ti 1.938 0.972 41.345", "Ti 1.937 4.383 42.408", "Ti 3.783 3.523 39.906", "Si -0.001 5.847 41.346", "P 1.923 1.987 39.131", "Si 1.925 5.405 39.901", "Si 3.854 2.546 42.331", "Ti 3.853 0.166 43.737", "Si 1.929 2.008 43.795", "Ti 0.045 0.212 38.896", "Ti 5.787 0.977 41.379", "Ti -1.912 4.364 42.413", "Ti 0.066 3.523 39.905", "Si 3.869 5.846 41.345", "Si 5.775 2.037 39.093", "Si -1.924 5.298 39.885", "Si 0.010 2.544 42.332", "Ti -0.002 0.165 43.736", "Si 5.778 2.014 43.804", "Ti 1.936 1.042 46.175", "Ti 1.935 4.378 47.307", "Ti 3.847 3.503 44.854", "Si 0.007 5.870 46.237", "Si 1.928 5.336 44.804", "Si 3.856 2.540 47.241", "Ti 3.849 0.166 48.613", "Ti 1.936 1.039 51.081", "Ti 1.930 4.350 52.161", "Ti 3.850 3.508 49.745", "Si 0.005 5.880 51.120", "Si 1.927 2.002 48.683", "Si 1.928 5.346 49.680", "Si 3.855 2.541 52.132", "Ti 3.848 0.161 53.492", "Ti 3.848 3.495 54.625", "Si 1.923 2.001 53.555", "Si 1.923 5.335 54.562", "Ti 5.785 1.043 46.176", "Ti -1.915 4.378 47.308", "Ti 0.003 3.503 44.853", "Si 3.857 5.870 46.237", "Si -1.922 5.334 44.804", "Si 0.007 2.540 47.241", "Ti 0.001 0.166 48.613", "Ti 5.786 1.040 51.080", "Ti -1.920 4.351 52.161", "Ti 0.000 3.508 49.745", "Si 3.855 5.880 51.120", "Si 5.777 2.002 48.683", "Si -1.922 5.346 49.681", "Si 0.005 2.541 52.132", "Ti -0.002 0.161 53.492", "Ti -0.002 3.495 54.625", "Si 5.773 2.001 53.555", "Si -1.926 5.335 54.562"]}, "notes_on_the_results": {"warnings": ["On some of the other sites r²SCAN's Fermi level reaches a band edge, which limits their shifts."]}, "run_times": ["r²SCAN relaxation in our DFT code, 14 runs (140 atoms): 146 to 352 s each on 16 vCPUs (AMD EPYC).", "search of the dopant's sites with the learned potential PET-MAD (140 atoms): 445 s on 16 vCPUs (AMD EPYC).", "r²SCAN single point in our DFT code, 22 runs (140 atoms): 71 to 738 s each on 16 vCPUs (AMD EPYC).", "HSE06 single point in our DFT code, 10 runs (140 atoms): 193 to 366 s each on 32 vCPUs (AMD EPYC).", "r²SCAN relaxation in our DFT code, 4 runs (560 atoms): 638 to 1,653 s each on 60 vCPUs (Intel Xeon).", "r²SCAN single point in our DFT code, 4 runs (560 atoms): 340 to 2,087 s each on 60 vCPUs (AMD EPYC, Intel Xeon).", "run in our DFT code that needed a larger machine (560 atoms): 1,648 s on 60 vCPUs (Intel Xeon).", "r²SCAN band edges of a bulk crystal in our DFT code, 2 runs (2 atoms): 5 s each on 16 vCPUs (AMD EPYC).", "HSE06 band edges of a bulk crystal in our DFT code (2 atoms): 7 s on 16 vCPUs (AMD EPYC)."]}